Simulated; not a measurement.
{"material": "amorphous SiO₂/largely crystalline HfO₂ with an oxide layer of 50% La and 50% Nb, at 10.9×10¹⁴ cations/cm²", "family": "thinner and thicker dipole layers between amorphous silica and largely crystalline hafnia", "design": {"dopant": "La", "codopant": "Nb", "share": 50, "cations": 12}, "added_cations_1e14_per_cm2": {"La": 5.44, "Nb": 5.44}, "method": "Learned potentials made this structure. NEP89 quenched the two films, and PET-MAD relaxed them, and then, with every mass set to 25 u, melted the middle of the stack at 5000 K, held it at 3200 K for 4.5 ps, cooled it to 1400 K in 9 ps and then to 100 K, and relaxed it. r²SCAN at 500 eV (PAW, Γ point, dipole correction) then relaxed it for up to 12 steps, towards 0.12 eV/Å. Atoms tagged 0 stayed where the potentials put them, and those tagged 2 moved as one body. The undoped stacks' and crystalline oxides' values were calculated beforehand in the DFT code, with the same PAW files. A threshold shift is the vacuum step of a blank, which is the same stack with a layer of HfO₂, less this stack's. The blank's layer has as many cations as this one. What HSE06 adds to the blank is taken from a blank with eight. No cell was tested for whether bonds still join the silica to the hafnia.", "check_against_measurements": "At this dose the method failed its check. With La, Al and Y, mean shifts from the blank were 0.37 V off, where predicting no shift gives 0.29, though the three came out in the measured order. From the stack with no layer, which wasn't the check's zero, they were 0.20 V off. The measured values were interpolated or scaled from other doses, and the other elements and quantities are unchecked at this one. Measured with La alone, in other stacks: −55 mV for each 10¹⁴/cm² (Suarez-Segovia et al., IEEE Electron Device Letters), and −0.35 V from a cap of unknown dose (Sato et al., VLSI Symposium 2008). No measured shift was compared for Nb.", "limits": "There is no silicon channel, gate metal or fixed charge, and the layer was put at the interface by hand. The potentials have no explicit long-range electrostatics. PET-MAD's energies favour large dipoles more than r²SCAN's do, so it probably exaggerates differences between layers. The slab's free faces can set its gap. The melt's height is fixed by an assumed volume for each oxide, which the added thickness mostly repeats.", "note": "This is one small glass. Its step scatters from glass to glass by 0.6 to 1.2 V, depending on the layer, so only the mean of many is a prediction. A state's shares are as the DFT code divides it among the atoms, and another division would give other shares.", "zero_of_the_shifts": "The blank only adds HfO₂ to HfO₂, which should shift nothing, yet its vacuum step lies 0.41 ± 0.05 V from that of the stack with no layer, for an unknown cause. So the zero of these shifts is unsure by about that much, and those from the blank were mostly more negative than the measured ones.", "threshold_shift_of_all_cells_V": {"mean": -0.447, "standard_error": 0.075, "cells": 128, "mean_from_the_stack_with_no_layer": -0.037}, "r2SCAN": {"vacuum_step_hafnia_less_silica_eV": -1.782, "slab_gap_eV": 2.607, "highest_filled_state_shares": {"Si": 0.04, "O": 0.95, "Hf": 0.0, "La": 0.01, "Nb": 0.0}, "lowest_empty_state_shares": {"Si": 0.0, "O": 0.31, "Hf": 0.02, "La": 0.01, "Nb": 0.65}, "threshold_shift_V": -0.8, "largest_force_left_eV_per_angstrom": 0.116, "dopants": {"La": {"effective_coordination_number": 5.62, "oxygen_bond_angstrom": 2.452, "share_of_its_oxygens_on_Si": 0.42, "share_of_its_oxygens_on_Hf": 0.35}, "Nb": {"effective_coordination_number": 4.63, "oxygen_bond_angstrom": 1.916, "share_of_its_oxygens_on_Si": 0.24, "share_of_its_oxygens_on_Hf": 0.36}}, "Si_O_Si_bridges": 41, "oxygens_on_one_Si": 14, "O_O_bonds": 0}, "structure_from_the_learned_potentials": {"cell_angstrom": [10.5, 10.5, 31.0], "elements": "Si O O O O O Si O O O O O Si Si O Si O O O Si O O O Si O Si Si Si O O Si Si O Si Si Si O O O Si Si O Si O O Si O O O O O Si O Si O O O O Si O Si O Si O O O O O O O O O O O O O O O Hf Hf O O O O O Hf Hf Hf Hf O O O O O O O Hf O Hf Hf O Hf O Hf Hf O O O O O Hf O O O O O O Hf O O O Hf O O Hf Hf O Hf O O Hf O Hf Hf O Hf O O O O O O Hf Hf O La O O La O La O O O Nb O O La O O Nb O La O Nb O Nb O O La Nb O O O O O O O O Nb", "tags": "110111110011111110000100100001110110001000001000001010101010001011100111111222121221212111212211212222212221112112122112121111122212212211122211111111111111111111111111111111111111", "positions_angstrom": [[3.242, 1.071, 13.85], [0.758, 2.563, 12.561], [5.498, 1.942, 7.659], [4.547, 9.558, 11.193], [6.672, 3.672, 13.43], [4.587, 4.318, 15.521], [2.531, 6.815, 9.302], [2.657, 2.572, 14.32], [8.62, 5.064, 6.56], [3.021, 6.167, 7.866], [6.087, 4.787, 17.626], [6.912, 4.744, 11.111], [3.27, 0.207, 10.942], [7.337, 3.446, 11.958], [3.744, 6.887, 12.734], [4.334, 8.959, 16.677], [5.999, 7.124, 10.94], [2.45, 4.68, 5.657], [6.457, 4.384, 7.889], [3.416, 8.642, 6.121], [3.221, 0.674, 7.299], [8.037, 6.014, 9.165], [1.993, 8.897, 6.917], [6.089, 3.212, 6.837], [9.291, 0.788, 12.07], [8.752, 9.887, 7.182], [2.376, 6.126, 6.351], [6.188, 8.374, 7.672], [5.011, 3.895, 5.834], [3.768, 7.786, 9.577], [2.342, 6.281, 12.274], [7.624, 0.62, 12.29], [9.232, 0.253, 5.882], [7.451, 6.239, 10.686], [9.994, 2.209, 11.631], [0.744, 7.982, 7.443], [3.233, 3.182, 7.652], [9.786, 8.64, 7.354], [1.093, 7.576, 8.991], [7.53, 5.58, 7.676], [8.826, 3.444, 6.461], [0.48, 1.343, 7.5], [0.002, 1.269, 5.94], [3.533, 9.895, 5.09], [2.266, 5.959, 10.638], [3.462, 3.5, 6.053], [7.404, 2.807, 5.99], [4.726, 8.61, 7.054], [8.807, 0.345, 8.501], [3.287, 2.171, 5.146], [1.84, 10.022, 10.877], [3.953, 1.818, 8.201], [4.707, 0.882, 14.573], [2.821, 0.724, 5.693], [1.179, 7.339, 12.739], [9.991, 2.781, 5.533], [6.96, 1.918, 11.478], [9.069, 2.975, 8.003], [5.092, 8.335, 10.27], [6.768, 6.92, 7.254], [9.789, 1.638, 8.56], [0.836, 6.633, 6.513], [1.438, 3.53, 13.679], [7.237, 9.408, 7.008], [7.332, 9.597, 12.016], [10.316, 2.003, 10.049], [3.485, 1.145, 12.264], [3.229, 7.18, 5.44], [1.272, 0.677, 5.179], [8.579, 6.984, 11.521], [6.932, 9.152, 15.008], [6.153, 8.855, 9.185], [8.315, 0.227, 16.325], [9.036, 5.323, 22.206], [0.951, 6.89, 19.735], [10.121, 5.332, 25.86], [2.064, 5.338, 25.9], [7.632, 3.59, 24.092], [2.527, 1.905, 20.632], [0.916, 0.082, 25.48], [6.486, 2.391, 16.211], [10.158, 3.582, 23.903], [2.065, 8.831, 25.9], [5.354, 10.2, 16.864], [4.866, 5.344, 25.841], [0.012, 0.129, 21.805], [3.496, 8.836, 24.365], [10.432, 3.596, 21.801], [5.132, 3.603, 21.814], [6.328, 8.593, 21.734], [4.867, 1.843, 25.843], [9.057, 1.835, 22.297], [10.158, 7.084, 23.904], [4.907, 7.088, 23.883], [6.336, 5.295, 21.943], [9.106, 0.268, 20.346], [8.749, 5.34, 24.388], [3.85, 8.792, 22.163], [8.748, 1.84, 24.387], [0.916, 7.084, 25.482], [7.634, 7.092, 24.092], [6.157, 0.092, 25.475], [4.866, 8.841, 25.839], [5.104, 7.028, 21.778], [0.918, 3.583, 25.482], [2.378, 0.084, 24.082], [4.906, 3.587, 23.887], [5.086, 7.667, 17.453], [2.888, 9.076, 17.386], [6.24, 1.888, 22.057], [6.158, 3.591, 25.475], [7.633, 1.814, 18.578], [9.043, 8.902, 22.196], [7.306, 5.341, 25.904], [3.755, 1.843, 22.274], [2.38, 3.587, 24.085], [10.121, 8.84, 25.859], [7.901, 9.034, 20.483], [4.393, 2.365, 18.046], [2.068, 1.833, 25.899], [3.826, 0.32, 20.247], [6.158, 7.091, 25.472], [6.44, 3.555, 20.029], [8.967, 5.281, 18.385], [7.865, 5.22, 20.49], [2.44, 5.26, 20.413], [1.106, 1.856, 22.094], [3.497, 1.836, 24.368], [7.308, 1.843, 25.91], [7.63, 0.093, 24.093], [7.709, 1.841, 20.69], [7.306, 8.843, 25.905], [3.496, 5.339, 24.367], [5.106, 0.003, 21.756], [2.378, 7.087, 24.08], [8.748, 8.842, 24.386], [3.878, 6.889, 20.084], [0.495, 5.995, 16.899], [3.744, 3.608, 20.363], [4.905, 0.09, 23.886], [10.126, 1.833, 25.856], [10.156, 0.08, 23.901], [10.423, 7.124, 21.732], [9.766, 7.184, 18.228], [1.005, 8.85, 21.664], [2.504, 8.958, 19.754], [3.713, 5.361, 22.187], [1.166, 0.481, 19.899], [2.769, 3.615, 16.629], [7.329, 1.013, 13.849], [5.621, 8.022, 13.352], [8.897, 7.053, 20.33], [2.174, 10.473, 14.323], [8.671, 8.881, 18.637], [8.763, 8.872, 15.698], [0.672, 3.968, 15.043], [8.273, 4.302, 15.803], [1.662, 8.45, 15.035], [8.987, 3.5, 20.404], [2.066, 4.826, 12.976], [6.429, 0.56, 15.442], [8.968, 3.428, 11.94], [10.118, 8.718, 11.704], [8.59, 7.222, 16.49], [5.005, 6.162, 18.461], [6.47, 6.216, 14.616], [9.866, 4.478, 16.753], [1.278, 3.57, 20.16], [1.055, 5.417, 21.92], [9.8, 0.633, 18.043], [6.123, 2.863, 18.042], [3.767, 1.255, 9.71], [3.308, 5.278, 18.288], [6.589, 0.092, 20.334], [0.134, 2.942, 17.437], [10.478, 9.016, 16.839], [9.784, 8.807, 14.163], [4.086, 8.463, 15.168], [6.342, 6.559, 19.776], [6.401, 4.508, 15.085]]}, "structure_after_r2SCAN": {"cell_angstrom": [10.5, 10.5, 31.0], "elements": "Si O O O O O Si O O O O O Si Si O Si O O O Si O O O Si O Si Si Si O O Si Si O Si Si Si O O O Si Si O Si O O Si O O O O O Si O Si O O O O Si O Si O Si O O O O O O O O O O O O O O O Hf Hf O O O O O Hf Hf Hf Hf O O O O O O O Hf O Hf Hf O Hf O Hf Hf O O O O O Hf O O O O O O Hf O O O Hf O O Hf Hf O Hf O O Hf O Hf Hf O Hf O O O O O O Hf Hf O La O O La O La O O O Nb O O La O O Nb O La O Nb O Nb O O La Nb O O O O O O O O Nb", "tags": "110111110011111110000100100001110110001000001000001010101010001011100111111222121221212111212211212222212221112112122112121111122212212211122211111111111111111111111111111111111111", "positions_angstrom": [[3.59, 1.064, 13.869], [1.047, 2.532, 12.514], [5.498, 1.942, 7.659], [4.675, 9.516, 11.204], [7.004, 3.628, 13.442], [5.002, 4.432, 15.483], [2.584, 6.831, 9.291], [2.99, 2.573, 14.304], [8.62, 5.064, 6.56], [3.021, 6.167, 7.866], [6.618, 4.822, 17.502], [7.132, 4.712, 11.114], [3.416, 0.171, 10.967], [7.612, 3.426, 11.946], [3.982, 6.929, 12.674], [4.772, 8.956, 16.594], [6.126, 7.072, 10.891], [2.45, 4.68, 5.657], [6.457, 4.384, 7.889], [3.416, 8.642, 6.121], [3.221, 0.674, 7.299], [8.121, 6.009, 9.128], [1.993, 8.897, 6.917], [6.089, 3.212, 6.837], [9.567, 0.747, 12.018], [8.752, 9.887, 7.182], [2.376, 6.126, 6.351], [6.188, 8.374, 7.672], [5.011, 3.895, 5.834], [3.838, 7.782, 9.562], [2.601, 6.255, 12.243], [7.902, 0.609, 12.221], [9.232, 0.253, 5.882], [7.596, 6.22, 10.66], [10.253, 2.189, 11.606], [0.744, 7.982, 7.443], [3.233, 3.182, 7.652], [9.786, 8.64, 7.354], [1.133, 7.596, 9.003], [7.53, 5.58, 7.676], [8.826, 3.444, 6.461], [0.48, 1.343, 7.5], [0.002, 1.269, 5.94], [3.533, 9.895, 5.09], [2.38, 5.963, 10.622], [3.462, 3.5, 6.053], [7.404, 2.807, 5.99], [4.726, 8.61, 7.054], [8.807, 0.345, 8.501], [3.287, 2.171, 5.146], [1.983, 9.971, 10.965], [3.953, 1.818, 8.201], [5.094, 0.909, 14.502], [2.821, 0.724, 5.693], [1.415, 7.25, 12.772], [9.991, 2.781, 5.533], [7.237, 1.909, 11.429], [9.069, 2.975, 8.003], [5.172, 8.282, 10.272], [6.768, 6.92, 7.254], [9.789, 1.638, 8.56], [0.836, 6.633, 6.513], [1.781, 3.5, 13.607], [7.237, 9.408, 7.008], [7.53, 9.604, 11.954], [10.438, 2.01, 10.0], [3.694, 1.11, 12.267], [3.229, 7.18, 5.44], [1.272, 0.677, 5.179], [8.712, 6.978, 11.498], [7.316, 9.146, 14.968], [6.2, 8.846, 9.184], [8.73, 0.248, 16.24], [9.68, 5.439, 22.081], [1.548, 6.996, 19.66], [10.79, 5.444, 25.748], [2.733, 5.45, 25.787], [8.301, 3.702, 23.979], [3.174, 2.013, 20.501], [1.585, 0.194, 25.368], [6.894, 2.412, 16.156], [10.827, 3.694, 23.791], [2.734, 8.943, 25.788], [5.737, 10.243, 16.788], [5.535, 5.456, 25.729], [0.646, 0.254, 21.671], [4.165, 8.948, 24.253], [11.069, 3.701, 21.681], [5.776, 3.719, 21.709], [6.956, 8.68, 21.61], [5.536, 1.955, 25.731], [9.709, 1.926, 22.174], [10.827, 7.196, 23.791], [5.576, 7.2, 23.771], [6.983, 5.406, 21.837], [9.723, 0.358, 20.207], [9.418, 5.452, 24.275], [4.49, 8.902, 22.057], [9.418, 1.952, 24.275], [1.585, 7.196, 25.37], [8.303, 7.204, 23.98], [6.826, 0.204, 25.363], [5.535, 8.953, 25.727], [5.742, 7.117, 21.664], [1.587, 3.695, 25.37], [3.047, 0.196, 23.97], [5.575, 3.699, 23.775], [5.654, 7.708, 17.302], [3.358, 9.02, 17.355], [6.895, 2.012, 21.963], [6.828, 3.703, 25.362], [8.171, 1.891, 18.461], [9.673, 9.014, 22.089], [7.975, 5.453, 25.792], [4.405, 1.948, 22.154], [3.05, 3.699, 23.973], [10.79, 8.952, 25.747], [8.515, 9.137, 20.386], [4.864, 2.459, 18.041], [2.737, 1.945, 25.787], [4.458, 0.423, 20.146], [6.828, 7.203, 25.36], [7.036, 3.649, 19.923], [9.513, 5.368, 18.306], [8.494, 5.327, 20.355], [3.053, 5.376, 20.329], [1.759, 1.971, 21.976], [4.166, 1.948, 24.256], [7.978, 1.955, 25.797], [8.299, 0.205, 23.981], [8.333, 1.944, 20.577], [7.975, 8.955, 25.793], [4.166, 5.451, 24.255], [5.73, 0.115, 21.649], [3.047, 7.199, 23.968], [9.417, 8.954, 24.274], [4.496, 6.981, 19.983], [1.016, 6.05, 16.772], [4.366, 3.744, 20.29], [5.574, 0.202, 23.774], [10.795, 1.945, 25.744], [10.826, 0.192, 23.788], [11.041, 7.224, 21.61], [10.317, 7.273, 18.101], [1.62, 8.961, 21.58], [3.113, 9.046, 19.714], [4.358, 5.484, 22.098], [1.784, 0.588, 19.792], [3.216, 3.727, 16.576], [7.688, 0.996, 13.787], [5.971, 8.033, 13.278], [9.501, 7.168, 20.218], [2.551, 10.488, 14.441], [9.163, 8.958, 18.504], [9.124, 8.883, 15.627], [1.018, 4.028, 14.936], [8.703, 4.325, 15.762], [2.061, 8.382, 14.966], [9.598, 3.602, 20.305], [2.448, 4.76, 12.88], [6.826, 0.598, 15.398], [9.24, 3.408, 11.955], [10.388, 8.643, 11.668], [9.051, 7.226, 16.435], [5.572, 6.229, 18.343], [6.932, 6.232, 14.485], [10.336, 4.54, 16.633], [1.898, 3.686, 20.04], [1.688, 5.519, 21.836], [10.321, 0.662, 17.882], [6.618, 2.912, 17.988], [3.809, 1.22, 9.708], [3.856, 5.388, 18.205], [7.21, 0.202, 20.254], [0.609, 3.02, 17.342], [10.943, 9.011, 16.738], [10.135, 8.824, 14.1], [4.492, 8.46, 15.094], [6.928, 6.622, 19.634], [6.834, 4.558, 15.055]]}, "run_times": ["melt and quench of 2 cells with the learned potential PET-MAD, 64 runs (180 atoms): 2,250 to 5,180 s each on 4 vCPUs (AMD EPYC, Intel Xeon).", "r²SCAN relaxation, 128 runs (180 atoms): 137 to 967 s each on 16 vCPUs (AMD EPYC, Intel Xeon).", "HSE06 single point, 4 runs (180 atoms): 591 to 1,078 s each on 16 vCPUs (AMD EPYC, Intel Xeon)."]}